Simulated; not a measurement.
{"formula": "TlYTe2", "space_group": "R-3m", "property": "surface energy and band edges", "of": {"face": "(0 0 0 1)", "termination": "half a plane of Tl, with Te at 2.30 Å beneath it as cut"}, "method": {"name": "r²SCAN+rVV10 on a slab, with HSE06 for the band edges that are marked so", "program": "dft", "known_error": "In our tests on ten faces, ionisation energies were on average 0.4 eV off in HSE06 and 0.8 in r²SCAN, and up to 1.1 and 1.7 too low (MgO), and seven faces' affinities 0.3 and 0.4 eV off on average, and up to 0.9 and 1.2; the surface energy is untested."}, "notes": ["The cut leaves half of one plane on each side, and a face that ends in a whole plane can have very different values.", "The cut breaks 17.8 Tl–Te (3.43 Å) bonds per nm², for the two new faces together.", "The slab is bare and stoichiometric. A learned potential (PET-OMat) chose its cut and starting positions, from which r²SCAN+rVV10 relaxed it, with its middle held. A reconstruction may have been missed.", "The remaining notes are on the crystal's structure and ground state.", "Without spin–orbit coupling, a narrow gap in r²SCAN+rVV10 of a compound of Sb, Te, Hg or Tl can be too wide as well as too narrow.", "With spin–orbit coupling a gap in r²SCAN+rVV10 is usually too narrow, so it needn't be nearer the real one than the gap without."], "structure": {"cell": {"a": 4.414, "c": 24.259}, "sites": [["Tl", "3a", 0, 0, 0], ["Y", "3b", 0, 0, 0.5], ["Te", "6c", 0, 0, 0.2386]], "relaxed_in": "r²SCAN+rVV10", "starting_structure": "a calculated one from the Materials Project", "slab": {"atoms": 24, "thickness_A": 24.3, "surface_cell": {"a": 4.41, "b": 7.65, "gamma": 90.0}}}, "values": {"surface_energy_J_per_m2": 0.32, "ionisation_energy_eV": 3.36, "electron_affinity_eV": 2.59, "ionisation_energy_hse06_eV": 3.35, "electron_affinity_hse06_eV": 2.35, "gap_at_face_eV": 0.77, "tensile_surface_stress_averaged_over_directions_N_per_m": 0.2, "outer_atoms_move_out_from_slab_middle_A": {"Tl": -0.38}}, "ground_state": {"method": "r²SCAN+rVV10", "program": "dft", "energy_above_hull_meV_per_atom": 0, "magnetic_order": "none"}, "notes_on_the_results": {"notes": ["The values leave out spin–orbit coupling, which takes the crystal's gap from 0.77 to 0.66 eV, and can move both band edges."]}, "run_times": {"this_property": ["The learned potential PET-OMat, first guess at the structure, which DFT may not use (4 atoms): 9 s on 4 vCPUs (Intel Xeon).", "The learned potential PET-OMat, screening and relaxations of candidate slabs, 3 runs (at most 128 atoms): from 21 s (1 face) to 2.4 min (13 faces) on 16 vCPUs, summing to 3.2 min.", "r²SCAN+rVV10 relaxation in a fixed cell, 6 runs (15 k-points, cell with vacuum): from 9 s (20 atoms, 4 steps) to 29 s (24 atoms, 5 steps) on 16 vCPUs, summing to 1.8 min.", "r²SCAN+rVV10 single point, 6 runs (cell with vacuum): from 8 s (20 atoms, 21 k-points) to 87 s (24 atoms, 28 k-points) on 16 vCPUs, summing to 2.8 min.", "r²SCAN+rVV10 single point, 6 runs: from 16 s (4 atoms, 231 k-points) to 36 s (20 atoms, 8 k-points, cell with vacuum) on 4 vCPUs (Intel Xeon), summing to 2.7 min.", "r²SCAN+rVV10 single point with band energies, 3 runs (cell with vacuum): from 31 s (28 atoms, 21 k-points, bands at 21 k-points) to 59 s (24 atoms, 28 k-points, bands at 26 k-points) on 16 vCPUs (Intel Xeon), summing to 2.0 min.", "r²SCAN+rVV10 single point with band energies, 2 runs (4 atoms, bands at 1 k-point): 5 s (108 k-points) and 6 s (196 k-points) on 4 vCPUs (Intel Xeon).", "HSE06 single point with band energies (4 atoms, 108 k-points, bands at 1 k-point): 15 s on 16 vCPUs (Intel Xeon).", "HSE06 single point, 3 runs (cell with vacuum): from 49 s (16 atoms, 12 k-points) to 69 s (20 atoms, 8 k-points) on 16 vCPUs (Intel Xeon), summing to 2.8 min.", "Together these used 3.6 vCPU-hours.", "These runs were for 3 cuts of its faces together."]}}